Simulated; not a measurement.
{"material": "amorphous Ti₀.₆Si₀.₄O₂ on InGaAs₂", "family": "amorphous insulators on silicon, germanium and other cubic channels", "design": {"channel": "InGaAs2", "host": "Ti", "guest": "Si", "share": 0.4, "nitrogen": 0}, "what": "one cell of amorphous Ti₀.₆Si₀.₄O₂", "formula": "Ti21O70Si14", "method": "Quenched from the melt with the learned potential PET-MAD, which also gave the vibrations, and relaxed with its cell in r²SCAN (our DFT code). The gap with vibrations is from one snapshot, so its difference from the gap at rest is noisy. A gap is at Γ. It passes over one filled level for every 20 anions, and up to as many empty ones that are spread over fewer than ten atoms. The optical permittivity is from r²SCAN in VASP.", "check_against_measurements": {"summary": "This method failed its check, against internal photoemission from one group on 12 channels and photoemission from seven groups on silicon. Between channels, a change in the insulator's conduction edge over the channel's valence edge was 0.68 eV off (root mean square), where 0.5 was allowed and predicting no change gives 0.70. A change of insulator was 0.69 eV off for electrons, against 0.64, and 0.87 for holes, against 0.92. Without silica, both were about twice as far off as predicting no change. Against internal photoemission, the conduction edges of insulators other than silica lay 0.5 eV too low on silicon, on average, and 0.5 eV too high on germanium. Barriers for holes were 0.7 eV too high on average, and Al₂O₃'s and HfO₂'s on silicon 0.9 to 2.3 eV too high. Nine of the alloy channels weren't compared, SiGe among them. The channel's gap, which the barrier for electrons subtracts, is unchecked, as are the density, the permittivity and the bonds.", "properties": {}}, "caveats": ["By our own rule, a cell is partly crystallised if its cations' strongest Bragg peak is over half a perfect crystal's. Glassy ones have 0.15 to 0.4 of it, and some lie between.", "The hybrid's gaps of these glasses can miss those of real films by about 2 eV either way. Silica's is 9.9 eV against a measured 8.9 (Afanas'ev and Stesmans, 2000)."], "quench_ps": 13.8, "partly_crystallised": false, "density_g_cm3": 2.631, "optical_permittivity_zz": 3.096, "gap_ev": {"r2scan": 3.79, "hse06": 5.03, "dielectric_dependent_pbe0": 6.537, "dielectric_dependent_pbe0_with_vibrations": 6.335}, "cations": {"Si": {"anions_around": 4.0, "median_bond_angstrom": 1.618}, "Ti": {"anions_around": 4.952, "median_bond_angstrom": 1.867}}, "largest_force_left_ev_angstrom": 0.04, "structure_from_learned_potential": {"lattice_angstrom": [[11.699, 0.0, 0.0], [0.0, 11.699, 0.0], [0.0, 0.0, 11.699]], "sites_fractional": [["Si", 0.594, 0.1533, 0.2646], ["O", 0.1883, 0.9613, 0.4078], ["O", 0.8473, 0.3736, 0.752], ["Si", 0.9431, 0.377, 0.6504], ["O", 0.5928, 0.0385, 0.5366], ["O", 0.1429, 0.3035, 0.8963], ["O", 0.3423, 0.074, 0.5013], ["O", 0.5066, 0.2591, 0.927], ["O", 0.6004, 0.6187, 0.0522], ["O", 0.6889, 0.8338, 0.4515], ["O", 0.6843, 0.3965, 0.9497], ["O", 0.1702, 0.1308, 0.6168], ["O", 0.0274, 0.5331, 0.1571], ["O", 0.0785, 0.5308, 0.3768], ["Ti", 0.717, 0.9882, 0.4445], ["Si", 0.9151, 0.1687, 0.4789], ["Ti", 0.5989, 0.4116, 0.6095], ["O", 0.1944, 0.1643, 0.2933], ["Si", 0.8752, 0.6936, 0.7792], ["Ti", 0.9731, 0.0401, 0.0737], ["O", 0.3158, 0.9146, 0.6551], ["Si", 0.8346, 0.2447, 0.2359], ["Ti", 0.4093, 0.8567, 0.989], ["O", 0.3943, 0.69, 0.6636], ["O", 0.8592, 0.8234, 0.8264], ["O", 0.2812, 0.7524, 0.4875], ["O", 0.2866, 0.3767, 0.7455], ["Ti", 0.8147, 0.4481, 0.8851], ["O", 0.4019, 0.2142, 0.6397], ["O", 0.4133, 0.522, 0.1519], ["O", 0.4339, 0.0175, 0.964], ["O", 0.866, 0.9269, 0.3596], ["Ti", 0.196, 0.1297, 0.4478], ["Si", 0.1642, 0.403, 0.803], ["O", 0.3139, 0.5753, 0.3568], ["Ti", 0.6552, 0.7541, 0.1016], ["O", 0.6203, 0.27, 0.5593], ["O", 0.9999, 0.8779, 0.0037], ["O", 0.5112, 0.1401, 0.1545], ["Ti", 0.4408, 0.1533, 0.0191], ["Si", 0.1312, 0.6601, 0.8492], ["O", 0.8185, 0.0808, 0.521], ["Si", 0.8679, 0.8738, 0.9548], ["Ti", 0.3178, 0.9018, 0.4809], ["Ti", 0.2106, 0.4604, 0.3982], ["Ti", 0.0315, 0.9322, 0.3499], ["O", 0.512, 0.199, 0.3668], ["Ti", 0.3395, 0.6454, 0.2145], ["O", 0.6966, 0.2387, 0.2279], ["O", 0.4484, 0.7387, 0.25], ["Ti", 0.3665, 0.6258, 0.5224], ["Ti", 0.133, 0.8182, 0.0825], ["Si", 0.3326, 0.7927, 0.7319], ["Ti", 0.206, 0.2683, 0.1823], ["O", 0.7006, 0.5198, 0.5681], ["O", 0.9195, 0.4872, 0.571], ["O", 0.1755, 0.712, 0.2028], ["O", 0.7854, 0.7953, 0.0317], ["O", 0.8034, 0.5993, 0.8522], ["O", 0.8356, 0.6432, 0.4314], ["O", 0.1277, 0.7042, 0.979], ["O", 0.4118, 0.8284, 0.8384], ["O", 0.2099, 0.7466, 0.7748], ["O", 0.6566, 0.037, 0.3089], ["O", 0.0306, 0.7842, 0.376], ["O", 0.9055, 0.7087, 0.2223], ["O", 0.4542, 0.4446, 0.5555], ["O", 0.6809, 0.7535, 0.2586], ["Ti", 0.3255, 0.3624, 0.5988], ["O", 0.2368, 0.3028, 0.4768], ["O", 0.174, 0.529, 0.8561], ["O", 0.8347, 0.6866, 0.6482], ["O", 0.2589, 0.1165, 0.8317], ["O", 0.8475, 0.0095, 0.9793], ["O", 0.0279, 0.0932, 0.4407], ["O", 0.4684, 0.4824, 0.9367], ["O", 0.5098, 0.6579, 0.4596], ["O", 0.0863, 0.1072, 0.991], ["O", 0.0672, 0.3945, 0.707], ["O", 0.8998, 0.1418, 0.1665], ["O", 0.3841, 0.6894, 0.0284], ["O", 0.0083, 0.6595, 0.7878], ["O", 0.2531, 0.5063, 0.551], ["Si", 0.189, 0.1791, 0.9331], ["Ti", 0.8263, 0.7687, 0.3414], ["O", 0.0542, 0.9466, 0.1931], ["O", 0.2626, 0.8866, 0.051], ["O", 0.5755, 0.4017, 0.76], ["O", 0.0732, 0.3144, 0.124], ["Si", 0.5567, 0.3838, 0.8948], ["O", 0.8731, 0.2397, 0.3681], ["Ti", 0.5116, 0.1622, 0.5183], ["Si", 0.822, 0.5844, 0.5546], ["Ti", 0.5526, 0.7742, 0.3752], ["Si", 0.9767, 0.4146, 0.1118], ["O", 0.5496, 0.8532, 0.0591], ["O", 0.2492, 0.3869, 0.2596], ["O", 0.2821, 0.2039, 0.0423], ["O", 0.8688, 0.3684, 0.1853], ["Si", 0.4684, 0.5772, 0.0365], ["O", 0.9455, 0.2605, 0.5773], ["O", 0.4545, 0.89, 0.4138], ["Ti", 0.297, 0.0909, 0.6776], ["Ti", 0.0417, 0.6425, 0.2693], ["O", 0.934, 0.4279, 0.9801]]}, "structure_after_r2scan": {"lattice_angstrom": [[11.516, 0.04, 0.019], [0.04, 11.455, 0.031], [0.019, 0.031, 12.05]], "sites_fractional": [["Si", 0.5892, 0.1615, 0.2646], ["O", 0.182, 0.9571, 0.4126], ["O", 0.8534, 0.369, 0.7561], ["Si", 0.9471, 0.3775, 0.655], ["O", 0.5843, 0.0378, 0.5282], ["O", 0.1525, 0.3055, 0.8995], ["O", 0.3405, 0.0747, 0.4972], ["O", 0.5044, 0.2581, 0.9244], ["O", 0.6006, 0.6082, 0.0642], ["O", 0.6875, 0.8348, 0.4486], ["O", 0.6862, 0.3921, 0.9458], ["O", 0.1655, 0.1249, 0.6148], ["O", 0.0445, 0.5308, 0.1433], ["O", 0.0722, 0.5214, 0.3664], ["Ti", 0.7135, 0.992, 0.4404], ["Si", 0.9098, 0.1762, 0.4757], ["Ti", 0.5963, 0.4118, 0.6125], ["O", 0.203, 0.1571, 0.2942], ["Si", 0.8708, 0.7007, 0.7888], ["Ti", 0.9691, 0.0457, 0.0779], ["O", 0.324, 0.9133, 0.6508], ["Si", 0.8312, 0.2536, 0.2387], ["Ti", 0.4151, 0.8548, 0.9819], ["O", 0.4022, 0.6872, 0.6583], ["O", 0.8479, 0.8294, 0.8414], ["O", 0.2757, 0.7495, 0.4914], ["O", 0.2938, 0.3853, 0.7454], ["Ti", 0.8211, 0.4418, 0.8875], ["O", 0.3953, 0.2146, 0.636], ["O", 0.4007, 0.5165, 0.1413], ["O", 0.4477, 0.0176, 0.9568], ["O", 0.8644, 0.9313, 0.3559], ["Ti", 0.1935, 0.1323, 0.4471], ["Si", 0.1687, 0.4026, 0.8041], ["O", 0.3148, 0.5726, 0.3556], ["Ti", 0.6539, 0.7472, 0.1119], ["O", 0.6172, 0.2713, 0.5564], ["O", 0.9961, 0.8776, 0.0144], ["O", 0.5062, 0.1434, 0.1577], ["Ti", 0.4467, 0.151, 0.0192], ["Si", 0.134, 0.6678, 0.8469], ["O", 0.8153, 0.0839, 0.5182], ["Si", 0.8621, 0.8733, 0.9679], ["Ti", 0.3168, 0.9009, 0.4802], ["Ti", 0.2089, 0.4549, 0.3939], ["Ti", 0.0295, 0.9372, 0.3426], ["O", 0.5063, 0.2069, 0.3652], ["Ti", 0.3372, 0.639, 0.2165], ["O", 0.6911, 0.2512, 0.2276], ["O", 0.4548, 0.7289, 0.2438], ["Ti", 0.3678, 0.6237, 0.5221], ["Ti", 0.1409, 0.8216, 0.0791], ["Si", 0.343, 0.792, 0.7289], ["Ti", 0.2153, 0.2593, 0.1836], ["O", 0.7024, 0.5209, 0.5772], ["O", 0.9274, 0.4997, 0.5902], ["O", 0.179, 0.7154, 0.1972], ["O", 0.7882, 0.7863, 0.0447], ["O", 0.8087, 0.5967, 0.8591], ["O", 0.838, 0.6529, 0.4512], ["O", 0.1377, 0.7128, 0.9729], ["O", 0.4217, 0.8277, 0.833], ["O", 0.2176, 0.7474, 0.7709], ["O", 0.6553, 0.0434, 0.308], ["O", 0.0214, 0.782, 0.3591], ["O", 0.8923, 0.6767, 0.2325], ["O", 0.4489, 0.4473, 0.559], ["O", 0.6833, 0.7544, 0.2636], ["Ti", 0.3172, 0.3657, 0.6], ["O", 0.2306, 0.3002, 0.4749], ["O", 0.1669, 0.5312, 0.8543], ["O", 0.8255, 0.6958, 0.6628], ["O", 0.2549, 0.1115, 0.8284], ["O", 0.8384, 0.0109, 0.9934], ["O", 0.0247, 0.1019, 0.4337], ["O", 0.4702, 0.4853, 0.9322], ["O", 0.5112, 0.6534, 0.4546], ["O", 0.081, 0.106, 0.9864], ["O", 0.076, 0.3811, 0.7068], ["O", 0.8959, 0.1467, 0.1726], ["O", 0.3877, 0.6915, 0.0196], ["O", 0.0084, 0.6775, 0.7906], ["O", 0.245, 0.5067, 0.5439], ["Si", 0.1905, 0.1742, 0.9326], ["Ti", 0.8322, 0.7664, 0.3481], ["O", 0.0571, 0.955, 0.1929], ["O", 0.2696, 0.8963, 0.0465], ["O", 0.5751, 0.3976, 0.759], ["O", 0.0788, 0.3038, 0.127], ["Si", 0.5578, 0.383, 0.8907], ["O", 0.8639, 0.249, 0.3689], ["Ti", 0.5037, 0.1655, 0.5124], ["Si", 0.8225, 0.5927, 0.5706], ["Ti", 0.5518, 0.7722, 0.3702], ["Si", 0.9845, 0.4101, 0.1097], ["O", 0.5522, 0.8502, 0.0605], ["O", 0.2533, 0.381, 0.2613], ["O", 0.2836, 0.1926, 0.0399], ["O", 0.8749, 0.3769, 0.1882], ["Si", 0.4671, 0.5747, 0.0347], ["O", 0.9419, 0.2685, 0.5715], ["O", 0.4483, 0.8899, 0.4016], ["Ti", 0.2933, 0.0882, 0.6772], ["Ti", 0.0399, 0.6344, 0.2601], ["O", 0.9396, 0.4157, 0.9821]]}, "run_times": ["r²SCAN and HSE06 on the channel's crystal in our DFT code (8 atoms): 279 s on 16 vCPUs (AMD EPYC).", "melt, quench and vibrations of the glass with PET-MAD, 6 runs (105 atoms): 3,016 to 3,149 s each on 4 vCPUs (AMD EPYC).", "r²SCAN relaxation of the glass in our DFT code, 6 runs (105 atoms): 225 to 812 s each on 16 vCPUs (AMD EPYC, Intel Xeon).", "levels of the glass in our DFT code, once with HSE06 and twice with dielectric-dependent PBE0, 6 runs (105 atoms): 251 to 456 s each on 16 vCPUs (AMD EPYC, Intel Xeon).", "melt and quench of the insulator on the channel with PET-MAD, 10 runs (250 atoms): 1,207 to 1,949 s each on 16 vCPUs (AMD EPYC).", "r²SCAN relaxation of the stack in our DFT code, 10 runs (250 atoms): 204 to 811 s each on 16 vCPUs (AMD EPYC, Intel Xeon)."]}